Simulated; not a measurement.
{"formula": "ZnSiAs2", "space_group": "I-42d", "property": "point defect", "of": {"defect": "interstitial Si"}, "method": {"name": "r²SCAN supercell at one k-point, searched from several starting structures in PBEsol, corrected for its size, and set against HSE06's band edges", "program": "VASP 6.6.1, with our DFT code for the band edges and the permittivity, and pydefect 0.10.1 for the correction", "known_error": "This sort of defect wasn't checked systematically, but donors' levels deeper than 0.1 eV were 0.4 eV from measured ones on average, and anion vacancies' 0.6 eV; formation energies were 0.5 eV off for Schottky and Frenkel pairs, nearly all in halides, and a like calculation of neutral oxygen vacancies was 0.8 eV off."}, "notes": ["The remaining notes are on the crystal's structure and ground state.", "The gap in r²SCAN is typically 20 to 30% too narrow, by our tests."], "values": {"host_band_gap_eV": 1.77, "stable_charges": [2, 0, -1, -2], "transition_levels": [{"charges": "+2/0", "above_valence_band_eV": 0.71, "below_conduction_band_eV": 1.06}, {"charges": "0/-1", "above_valence_band_eV": 1.43, "below_conduction_band_eV": 0.34}, {"charges": "-1/-2", "above_valence_band_eV": 1.69, "below_conduction_band_eV": 0.08}], "formation_energy_with_fermi_level_at_valence_band_top_eV": {"+4": 2.91, "+3": 3.07, "+2": 2.56, "+1": 3.47, "0": 3.98, "-1": 5.41, "-2": 7.1}, "formation_energy_with_fermi_level_in_mid_gap_eV": 3.98, "growth_for_these_energies": {"favours_the_defect": "most", "chemical_potentials_from_elements_at_0_K_eV": {"Si": 0.0}, "in_equilibrium_with": ["elemental Si"]}, "opposite_growth": {"chemical_potentials_from_elements_at_0_K_eV": {"Si": -0.45}, "in_equilibrium_with": ["solid ZnAs₂ from the Materials Project"], "adds_to_formation_energy_eV": 0.45}, "unpaired_electrons": {"+2": 0, "0": 0, "-1": 1, "-2": 0}, "capture_of_a_carrier": {"charge_before": 1, "captures": "hole", "zero_phonon_line_eV": 0.91, "relaxation_energy_eV": 0.2, "mean_phonon_energy_meV": 26, "huang_rhys_factor": null, "classical_barrier_to_nonradiative_capture_eV": null, "emission_peak_if_radiative_eV": 0.71, "emission_width_at_300_K_eV": 0.25}}, "structure": {"cell": {"a": 5.606, "c": 10.926}, "sites": [["Zn", "4a", 0, 0, 0], ["Si", "4b", 0, 0, 0.5], ["As", "8d", 0.2628, 0.25, 0.125]], "relaxed_in": "r²SCAN", "starting_structure": "a calculated one from the Materials Project"}, "ground_state": {"method": "r²SCAN", "program": "our DFT code", "energy_above_hull_meV_per_atom": 0, "magnetic_order": "none"}, "notes_on_the_results": {"notes": ["Charges from +4 to −2 were calculated, in a supercell of 48 atoms whose images lie 10.4 Å apart. There, at one mean-value k-point, away from Γ, VASP relaxed 44 defect structures with PBEsol, and then, with r²SCAN, the best at each charge that the defect held. A relaxation stops, often at its first step in the second functional, once it is predicted to gain under 4 meV more in the first or 8 meV in the second, and that gain is counted. One that runs out of steps may have up to 50 meV left. The size correction (after Kumagai and Oba) uses a static permittivity of 12.6.", "Aligned by the mean electrostatic potential, HSE06's valence-band top lies 0.22 eV below r²SCAN's, and its conduction-band bottom 0.12 eV above r²SCAN's, whose gap is 1.43 eV with the supercell's settings. Unless it is said below, a deep level stays put while those edges move, so its depth changes by that edge's shift.", "The level (+2/0) takes more than one electron at once (negative U), and there the charge +1 lies 0.20 eV higher.", "At a charge of +2, it has 2 Zn at 2.50 Å, 5 As at 2.59 to 2.88 Å and 2 Si at 2.65 Å. At a charge of 0, it has 1 As at 2.24 Å, 2 Si at 2.30 to 2.33 Å and 1 Zn at 2.56 Å, and one As atom has moved 2.0 Å away from it. At a charge of −1, with one unpaired electron and 52% of the atoms' spin on one Si and two As, it has 2 Si at 2.29 Å, 1 As at 2.29 Å and 1 Zn at 2.48 Å, and one As atom has moved 1.9 Å away from it. At a charge of −2, it has 2 Si at 2.26 to 2.40 Å, 1 As at 2.30 Å and 2 Zn at 2.75 Å, and one Si atom has moved 1.1 Å towards it.", "At a charge of +4 it or the atoms near it can rearrange, but the best such structure that was found misses being stable by 0.35 eV where it comes nearest: it has 4 As at 2.39 to 2.45 Å, and one Zn atom has moved 3.1 Å away from it.", "At a charge of +1 the defect can capture a hole from the valence-band top, which frees 0.91 eV. The atoms then move, by 2.6 amu^½ Å in mass-weighted distance, and give 0.20 eV to phonons, so the emission peaks at 0.71 eV. Of that relaxation, 0.02 eV is the correction for the cell's size, mostly for the ions' polarisation beyond it. The motion and its forces are only those within the cell. By the forces that set off that motion, the phonons' mean energy is 26 meV. That makes the band 0.17 eV wide at half its height in the cold, and 0.25 eV at 300 K. The classical barrier to capture and the Huang–Rhys factor are too sensitive to the small forces that were left on the initial structure to be given. Any error in HSE06's gap passes into these energies. This capture is at the level (+2/+1), 0.91 eV above the valence-band top and 0.86 eV below the conduction-band bottom. That isn't among the levels above, since the state at a charge of +1 misses being stable by 0.20 eV where it comes nearest. In that state, with one unpaired electron and 39% of the atoms' spin on one Si and one As, it has 2 Zn at 2.45 to 2.50 Å, 2 Si at 2.54 to 2.57 Å and 5 As at 2.75 to 2.85 Å. Stiff modes rule the phonons' mean energy, so a Huang–Rhys factor made from it would be a lower bound. In our tests in GaN, this method's emission peaks were 0.15 to 0.9 eV too low.", "That near the conduction-band bottom, and at so high a charge, (−1/−2) may not lie in the gap at all, given the error of the correction for the cell's size. At charges of +4, +2, 0 and −2, 15 of the structures began with this Si exchanged with a nearby Zn. Low-lying results were relaxed at neighbouring charges too. The promising ones were relaxed with r²SCAN too, and were to count only where they lay over 0.05 eV below the best other structure. In VASP's runs with r²SCAN, those led to a lower structure than the rest of the search did, by 0.85 eV at +4 and 0.46 eV at +3. At +4 and +3 this Si has taken the place of one Zn, and lies 0.10 Å from that site. So the defect is there really Si on Zn's site, with an interstitial Zn 3.12 to 3.15 Å away. At +4 that Zn has 4 As at 2.41 to 2.58 Å, 2 Zn at 2.65 Å and 1 Si at 2.93 Å. No barrier between the forms was calculated, so a higher one may persist, with other levels. Not every stable charge has that form, and a level between two forms holds only in equilibrium, since the atoms have to change places. Once this Si has the site of one Zn, and that atom lies about 4.3 Å away or more, the two are taken as separate defects, and aren't counted here. Those may together cost less.", "Where this defect's charge is +4, +3 or −2, an atom has left its site, or a carrier lies some way off, so the defect has no clear centre. The size correction's point charge is then put at whichever of several places, among the defect's parts, makes the correction largest. One point charge describes so extended a defect only roughly, so those energies and their levels are less sure.", "The size correction reaches 3.0 eV, so the energy at a charge of +4 and +3 is less sure. The level (−1/−2) lies inside r²SCAN's own conduction band, and would leave the gap if it moved with that edge to HSE06's. Each charge's spin was chosen in PBEsol, at a k-point that splits degenerate levels, so a higher one may be the true one. Only its likeliest places were calculated, so a lower one may have been missed. At a charge of 0 it has pushed one As so far that it may have taken that atom's site, and left that atom as the interstitial. The two may then cost less apart. Only the nearest neighbours are listed, so longer bonds may be left out."]}, "run_times": {"this_property": ["Our DFT code, r²SCAN single point (8 atoms, 75 k-points): 4 s on 4 vCPUs (AMD EPYC).", "Our DFT code, HSE06 single point with band energies (8 atoms, 5×5×5 k-mesh, bands at 3 k-points): 44 s on 16 vCPUs (AMD EPYC).", "Our DFT code, r²SCAN single point with band energies (8 atoms, 5×5×5 k-mesh, bands at 4 k-points): 4 s on 4 vCPUs (AMD EPYC).", "Our DFT code, r²SCAN DFPT Γ-point phonons, permittivity and Born charges with their ground state (8 atoms, 147 k-points, 9×9×9 k-mesh for the density and further k-points of its own for the field's response): 49 s on 16 vCPUs (AMD EPYC).", "pydefect, finite-size charge corrections, 44 runs: 1 to 5 s each on 4 vCPUs, summing to 1.9 min.", "Its runs, timed or not, include those on the perfect crystal, and any on an element, but not those behind its hull of competing phases."]}}